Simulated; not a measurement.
{"formula": "YbCdGe", "space_group": "P-62m", "property": "Seebeck coefficient against doping and temperature", "of": {"carriers": "electrons"}, "method": {"name": "Boltzmann equation at a constant relaxation time, on HSE06's bands with spin–orbit coupling, as our own script fitted them to its levels and r²SCAN's", "program": "The DFT code and BoltzTraP2 26.3.1", "known_error": "In our tests on five undoped semimetals at 300 K, it had the wrong sign in two, and missed the measured coefficients by 8 to 79 μV/K, while it gave another, Fe₂VAl, a false gap of about 1 eV. In later tests with the DFT code on ScAs and WSi₂, whose bands overlap by over 1 eV, it had the right signs, and missed their small coefficients by up to 7 μV/K. In our tests on 16 doped crystals with gaps under 1 eV in r²SCAN, it missed 66 measured coefficients by 20 μV/K in the median, and nine in ten by under 70."}, "notes": ["BoltzTraP2 interpolated the bands from 507 k-points that symmetry leaves distinct, and misses further points near the edges by about 3 meV.", "Each mass is that of one parabolic band with as many electrons and the same conductivity or Seebeck coefficient. Those are of the electrons alone, and count the undoped crystal's own among them.", "The values without an axis are for grains of all orientations side by side.", "While one sign of carrier conducts, the coefficient depends on how the relaxation time changes with energy, and not on its length. The second set of values has scattering in proportion to the density of states, which in doped crystals missed measurements by more, nearly always falling short, and sometimes had the wrong sign. Among undoped semimetals it had the measured sign in CoSi, NbP, NbAs, TaAs and ScAs, but on r²SCAN's bands not in Fe₂VAl.", "Doping only moves the Fermi level in the static crystal's bands, which is crude at 10²¹ per cm³. Phonon drag and polarons are left out, and whether the crystal can be so doped or so heated isn't calculated.", "The remaining notes are on the crystal's structure and ground state.", "r²SCAN binds trivalent Yb too weakly, by about 0.6 eV for each Yb atom beyond its usual error, and divalent YbCl₂ by 0.4, in our tests against measurement. It also puts Yb's filled 4f levels too high, which narrows the gap of a compound of divalent Yb or closes it."], "caution": "Some of these results are doubtful; see the notes after them.", "values": {"seebeck_coefficient_microvolt_per_K": null}, "structure": {"cell": {"a": 7.264, "c": 4.382}, "sites": [["Yb", "3f", 0.4152, 0, 0], ["Cd", "3g", 0.7472, 0, 0.5], ["Ge", "1a", 0, 0, 0], ["Ge", "2d", "1/3", "2/3", 0.5]], "relaxed_in": "r²SCAN", "starting_structure": "a calculated one from the Materials Project"}, "ground_state": {"method": "r²SCAN", "program": "dft", "energy_above_hull_meV_per_atom": 0, "magnetic_order": "none"}, "notes_on_the_results": {"notes": ["The fit to HSE06's levels misses by more than our check allows. So the figures are only a guide, and aren't counted as this crystal's values.", "The bands are r²SCAN's, corrected by a fit to HSE06's own levels at 63 k-points. Near the edges the fit misses a point that is left out of it by about 65 meV, on average.", "The bands have an overlap of 0.16 eV, against an overlap of 0.06 eV in r²SCAN with spin–orbit coupling. A narrow gap or an overlap can change much with the method, and these results with it. HSE06 was made self-consistent on a thin k-mesh, which can widen a narrow gap by about 0.05 eV. HSE06 places f bands only roughly, so these results would be unreliable if the narrow f bands of Yb lay near a band edge, which this calculation doesn't tell.", "Within 0.3 eV of their bottom, the conduction bands have minima at K (2 valleys). Near the valence band's top the fit misses one of HSE06's own levels by 90 meV. Near the conduction band's bottom the fit misses one of HSE06's own levels by 44 meV, so a valley there may be only the fit's, and the electrons' masses and coefficients may be well off. Valleys with a barrier of under 15 meV between them count as one.", "If the real crystal has a gap, even HSE06 may leave it too narrow or closed, since the structure was relaxed without one, which can move the bonds that set it.", "The undoped crystal's own electrons and holes change the coefficient by 10 μV/K or more up to 10²⁰ per cm³ at 300 K, up to 10²⁰ at 600 K and up to 10²⁰ at 900 K, and the second set's often at heavier doping and lower temperature too. Those values, of which some even have their sign reversed, hang on the overlap, and on giving electrons and holes the same relaxation time.", "The undoped values hang on the overlap, and the coefficient above all on the assumption that electrons and holes have the same relaxation time. At 600 and 900 K the two sets disagree even in its sign, so the bands alone don't settle it.", "The highest power factor is sought among the dopings of 10¹⁷ to 10²¹ per cm³ that give the coefficient the carriers' own sign, and leave the Fermi level within 0.5 eV of the overlap. At 300 K its coefficient is under 100 μV/K in size, so the carriers' own conduction of heat would leave a poor thermoelectric.", "The remaining notes are on the crystal's structure and ground state.", "Learned potentials relaxed some other structures of this formula and put them higher, and DFT didn't calculate them, so one may still be lower.", "The ground state's bands, in r²SCAN, touch or overlap only slightly, and that functional can close a real gap.", "Spin–orbit coupling takes the ground state's density of states at the Fermi level from 0.15 to 1.32 per eV per atom. So large a change may come from a sharp peak, and is then unreliable."]}, "run_times": {"this_property": ["r²SCAN+SOC single point with band energies, 13 runs (9 atoms, 360 k-points): from 14 s (bands at 9 k-points) to 2.5 min (bands at 50 k-points) on 16 vCPUs, summing to 12 min.", "Gaussian-process model of a hybrid's correction to the bands, 5 runs: 2 to 7 s each on 4 vCPUs (AMD EPYC), summing to 22 s.", "HSE06+SOC single point with band energies, 9 runs (9 atoms, 36 k-points, bands at 6 k-points, light settings): 3.9 to 7.3 min each on 32 vCPUs (Intel Xeon), summing to 50 min.", "BoltzTraP2, band interpolation and Boltzmann transport (9 atoms, 32 bands, 507 irreducible k-points): 37 s on 4 vCPUs (AMD EPYC).", "BoltzTraP2, band interpolation and search for valleys (9 atoms, 32 bands, 507 irreducible k-points): 24 s on 4 vCPUs (AMD EPYC).", "Together these used 30 vCPU-hours."]}}